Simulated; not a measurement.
{"formula": "CaCl2·4H2O", "space_group": "P2_1/c", "property": "relaxed structure and formation energy", "method": {"name": "r²SCAN+rVV10", "program": "dft", "known_error": "On molecular and organic crystals with hydrogen in our tests, none with a Hubbard U, it put 14 formation energies 0.1 eV per atom below their measured enthalpies, and made volumes 5% too small, on average. Its competing phases and elements may have used any of our builds. Put on one zero, their energies agreed within 0.13 meV per atom in nine of ten, but about one magnetic run in fifty ended in another state."}, "notes": ["The hull is built from a list of measured and predicted phases of these elements, in the same method. Most of those were relaxed by a learned potential and then loosely by DFT, which in a few left the potential's cell as it was.", "The formation energy leaves out zero-point energy, which matters with so much hydrogen.", "The cohesive energy is relative to free atoms, and not to free molecules.", "A label such as O1 counts that element's sites, in the structure's order.", "The formation energy is relative to fcc Ca, O₂ molecules, H₂ molecules and Cl₂ molecules.", "Another structure of this formula may hold other molecules, as an isomer does, and then isn't a form of the same compound.", "In a crystal of molecules, the gap in r²SCAN+rVV10 was typically 35 to 45% narrower than by G₀W₀ in our tests."], "values": {"formation_energy_eV_per_atom": -1.426, "energy_above_hull_meV_per_atom": 19, "cohesive_energy_eV_per_atom": 3.75, "band_gap_eV": 5.89, "gap_is_direct": false, "least_direct_gap_eV": 5.95, "density_g_per_cm3": 1.67, "volume_Å3_per_atom": 12.1, "magnetic_order": "none", "dimensions_of_bonding": 0, "is_polar": false, "nearest_neighbours_Å": {"O–H": 0.97, "H–Cl": 2.18, "Ca–O": 2.32}, "neighbours": {"Ca": "4 O (2 at 2.32 and 2 at 2.33 Å) and 2 Cl at 2.74 Å [CaO₄Cl₂ octahedron]", "O1 and O2": "2 H at 0.97 Å (104 to 105° apart) and 1 Ca at 2.32 to 2.33 Å", "H1, H2, H3 and H4": "1 O at 0.97 Å, facing 1 Cl at 2.18 to 2.23 Å (O–H···Cl 166 to 175°)", "Cl": "4 H (1 at 2.18, 1 at 2.19 and 2 at 2.23 Å) (bonded to other atoms) and 1 Ca at 2.74 Å"}, "lowest_mixture_of_other_formulas": [{"formula": "CaCl2·6H2O", "space_group": "P321", "share_of_atoms": 0.7, "formation_energy_eV_per_atom": -1.34, "structure_is_from": "the Materials Project"}, {"formula": "CaCl2·2H2O", "space_group": "C2/c", "share_of_atoms": 0.3, "formation_energy_eV_per_atom": -1.683, "structure_is_by_analogy": true}], "energy_above_that_mixture_meV_per_atom": 17}, "measured": ["Measured on CaCl2(H2O)4 (triclinic, P-1): density 1.83 g/cm³.", "Measured on CaCl2(H2O)4 (P-1): formation enthalpy -480.2 kcal/mol (single crystal, 298 K).", "Measured: volume 13.04 Å³/atom (diffraction).", "Measured: volume 11.77 Å³/atom (diffraction)."], "structure": {"cell": {"a": 6.109, "b": 7.245, "c": 8.765, "beta": 110.63}, "sites": [["Ca", "2a", 0, 0, 0], ["O", "4e", -0.0027, -0.0017, 0.7337], ["O", "4e", 0.2844, 0.2292, 0.0725], ["H", "4e", 0.1092, 0.564, 0.8602], ["H", "4e", 0.1082, 0.5623, 0.1929], ["H", "4e", 0.3902, 0.2385, 0.1854], ["H", "4e", 0.3844, 0.2547, 0.0096], ["Cl", "4e", 0.3244, 0.7219, 0.0802]], "relaxed_in": "r²SCAN+rVV10", "before_relaxation": {"source": "a calculated one from the Materials Project", "space_group": "P2_1/c", "cell": {"a": 6.09, "b": 7.794, "c": 8.939, "beta": 109.93}, "sites": [["Ca", "2a", 0, 0, 0], ["O", "4e", 0.0068, 0.0048, 0.7387], ["O", "4e", 0.318, 0.1912, 0.0903], ["H", "4e", 0.0962, 0.5716, 0.8521], ["H", "4e", 0.1097, 0.5601, 0.1946], ["H", "4e", 0.4177, 0.2016, 0.203], ["H", "4e", 0.4189, 0.2284, 0.0305], ["Cl", "4e", 0.2983, 0.716, 0.066]]}}, "notes_on_the_results": {"notes": ["DFT reaches this structure both by itself and after a learned potential has taken the relaxation's first steps. No distortion of lower symmetry was looked for, except any that an order of spins or orbitals brings, so the crystal may be unstable against one.", "The strongest bonds, judged by their lengths, form separate CaO₄H₈Cl₂ groups, and the shortest contact between those is H–Cl at 2.18 Å. Between atoms other than H it is O–Cl at 3.14 Å.", "The crystal lies 19 meV per atom above another structure of this formula, one from the Materials Project in space group P-1. That structure has a formation energy of −1.446 eV per atom and 10.3 Å³ per atom, and is listed with 30 atoms in its primitive cell. On its own mesh of k-points, that structure's gap is 5.9 eV in r²SCAN+rVV10. The Materials Project or the COD lists a sample in that space group.", "The CaCl₂·2H₂O in the mixture lies 18 meV per atom below a measured form, which is in space group Pbcn (COD 1001835).", "No moments survive from a start with parallel spins.", "The band gap is indirect, from the zone-boundary point k = (0.5, 0, 0) to Γ. The least direct gap lies at Γ. Here k is in the reciprocal axes of the conventional cell."]}, "run_times": {"relaxation_and_ground_state": ["r²SCAN+rVV10 single point, 2 runs (30 atoms, 24 k-points, spin-polarised): 9 s each on 16 vCPUs (AMD EPYC).", "r²SCAN+rVV10 relaxation, 4 runs (30 atoms): from 10 s (20 k-points, 5 steps) to 15 s (24 k-points, 8 steps) on 16 vCPUs (AMD EPYC), summing to 48 s.", "r²SCAN+rVV10 single point with band energies, 2 runs (30 atoms, 24 k-points): 7 s (bands at 20 k-points) and 14 s (bands at 84 k-points) on 16 vCPUs (AMD EPYC).", "Together these used 23 vCPU-minutes."]}}